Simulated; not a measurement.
{"formula": "TiF4", "space_group": "P2_1/c", "property": "refractive index and optical absorption", "method": {"name": "r²SCAN+rVV10 by independent particles, moved to HSE06's gap, without excitons, local fields, phonons or spin–orbit coupling", "program": "dft", "known_error": "In our tests on 54 crystals with direct gaps over 1.2 eV, it missed the refractive index measured below the gap by 3% on average, while Abbe numbers were about a quarter too high, and absorption near the edge was often only half the measured."}, "notes": ["Local fields would lower the index and the absorption most for light polarised perpendicular to its layers. In our tests on four layered semiconductors, that index less the one within the layers was 0.2 to 0.6 too high, so a large birefringence may be half the real one, and a small one many times too small or of the wrong sign.", "The onsets share the error of HSE06's gap. We have no test on such crystals, and in our tests on other compounds of early transition metals HSE06 was usually wider than the measured gap, mostly an edge of absorption, by 0.4 to 1.0 eV.", "The remaining notes are on the crystal's structure and ground state.", "The gap of a halide in r²SCAN+rVV10 is typically 25 to 35% too narrow, by our tests."], "caution": "The crystal's structure or ground state is in some doubt; see the notes after the results.", "structure": {"cell": {"a": 4.987, "b": 5.425, "c": 9.151, "beta": 97.23}, "sites": [["Ti", "4e", 0.1614, 0.1527, 0.1311], ["F", "4e", 0.0045, 0.6297, 0.7485], ["F", "4e", 0.206, 0.6076, 0.4935], ["F", "4e", 0.2504, 0.1228, 0.5106], ["F", "4e", 0.4709, 0.1029, 0.2383]], "relaxed_in": "r²SCAN+rVV10", "starting_structure": "a guess, made by putting other elements into another crystal's structure, and relaxing or resizing it with learned potentials"}, "values": {"refractive_index_at_long_wavelengths": 1.64, "electronic_permittivity": 2.68, "refractive_index_at_589_nm": 1.66, "refractive_index_at_589_nm_by_polarisation": {"at 27° from a": 1.63, "along b": 1.64, "at 35° from c": 1.69}, "birefringence_at_long_wavelengths": 0.053, "birefringence_at_589_nm": 0.055, "abbe_number": 46, "onset_of_direct_absorption_at_1_per_μm_eV": 6.95, "onset_above_band_gap_eV": 0.1, "onset_of_direct_absorption_at_10_per_μm_eV": 7.14, "direct_absorption_at_589_nm_per_μm": 0, "efficiency_of_an_ideal_solar_cell_0.5_μm_thick_by_direct_absorption_percent": 0.0}, "ground_state": {"method": "r²SCAN+rVV10", "program": "dft", "energy_above_hull_meV_per_atom": 10, "magnetic_order": "none"}, "notes_on_the_results": {"notes": ["Every transition is moved up by 1.62 eV, which makes the least direct gap 6.85 eV, as in HSE06. That is also its band gap.", "The transition across r²SCAN+rVV10's least direct gap, at Γ, is forbidden or nearly so: its Kane energy 2|p|²/m is under 0.01 eV. The first transition at that point whose mean Kane energy is 1 eV or more lies 0.72 eV higher.", "Some polarisation reaches 1 per μm at 6.92 eV, and at 7.04 eV all of them do, a spread of 0.12 eV. The first polarisation lies along b and the last along a, 90° apart.", "Up to 14 eV, the mean ε₂, smoothed by 0.1 eV, has peaks of 6.4 at 7.8 eV and 4.2 at 10.6 eV.", "The remaining notes are on the crystal's structure and ground state.", "The crystal lies 10 meV per atom above another structure of this formula, one from our own calculations in space group P-42_1m."]}, "run_times": {"this_property": ["HSE06 single point with band energies (20 atoms, 24 k-points, bands at 6 k-points): 18 s on 16 vCPUs (AMD EPYC).", "r²SCAN+rVV10 single point with independent-particle optics (20 atoms, 75 k-points, 156 bands, k·p interpolation between the k-points): 27 s on 16 vCPUs (AMD EPYC).", "r²SCAN+rVV10 single point with independent-particle optics (20 atoms, 75 k-points, 1 k-point for the optics, 56 empty bands): 15 s on 16 vCPUs (AMD EPYC).", "Together these used 16 vCPU-minutes."]}}